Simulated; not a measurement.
{"formula": "Sc3RhGa2", "space_group": "P4/mmm", "property": "plasma frequency and Fermi velocity", "method": {"name": "r²SCAN", "program": "The DFT code and BoltzTraP2 26.3.1", "known_error": "In our tests on 28 metals, its plasma frequencies missed the measured ones by 13% in the median and were mostly too high, most of all in the magnets Fe and FeSn, at 1.7 and 2.6 times the measured."}, "notes": ["BoltzTraP2 interpolated the bands from 192 irreducible k-points. The sums over the Fermi surface are at 300 K, without spin–orbit coupling. The plasma frequency is Drude's, unscreened. All electrons are taken to have one mean free path λ, which isn't calculated. Correlations that make electrons heavier are left out."], "structure": {"cell": {"a": 3.31, "c": 9.831}, "sites": [["Sc", "1a", 0, 0, 0], ["Sc", "2g", 0, 0, 0.3436], ["Rh", "1d", 0.5, 0.5, 0.5], ["Ga", "2h", 0.5, 0.5, 0.1729]], "relaxed_in": "r²SCAN", "starting_structure": "a calculated one from the Alexandria database"}, "values": {"plasma_frequency_eV": 3.93, "rms_fermi_velocity_1e5_m_per_s": 4.91, "resistivity_times_mean_free_path_1e-16_ohm_m2": 16.5, "lowest_plasma_frequency_eV": 3.62, "highest_plasma_frequency_eV": 4.07, "resistivity_times_mean_free_path_along_best_axis_1e-16_ohm_m2": 15.0, "resistivity_times_mean_free_path_along_worst_axis_1e-16_ohm_m2": 20.5}, "ground_state": {"method": "r²SCAN", "program": "dft", "energy_above_hull_meV_per_atom": 27, "magnetic_order": "none"}, "notes_on_the_results": {"notes": ["The plasma frequency is 4.07 eV in the ab plane and 3.62 along c, with a root mean square of 3.93. On their own k-mesh, these sums have 0.44 states per eV and atom at the Fermi level.", "The resistivity times λ is 15.0 × 10⁻¹⁶ Ω m² in the ab plane and 20.5 along c, with a harmonic mean of 16.5."]}, "run_times": {"this_property": ["r²SCAN single point with band energies, 3 runs (6 atoms, 392 k-points): from 11 s (bands at 84 k-points) to 26 s (bands at 192 k-points) on 4 vCPUs (AMD EPYC), summing to 58 s.", "BoltzTraP2, band interpolation and Boltzmann transport, 2 runs (6 atoms, 6 bands): 6 s (84 irreducible k-points) and 6 s (192 irreducible k-points) on 4 vCPUs (Intel Xeon).", "Together these used 4.7 vCPU-minutes."]}}